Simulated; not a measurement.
{"formula": "K3PtHS2O6Cl2", "space_group": "Cmc2_1", "property": "Bader charges", "method": {"name": "r²SCAN, with Bader's analysis of the density", "program": "our DFT code", "known_error": "In our tests on over 100 crystals, our DFT code's and VASP's mean charges of an element differed by 0.01 e in the median, and by about 0.3 e at most, in perchlorates, where our DFT code's match a calculation with all the electrons."}, "notes": ["A Bader charge is not an oxidation state: in a salt it's usually smaller, and in an alloy it also counts how the atoms share the space.", "Our own script averages the atoms' charges, and gives any maximum of the density on a bond between two like atoms of a non-metal or metalloid to those atoms.", "The values leave out spin–orbit coupling.", "The remaining notes are on the crystal's structure and ground state.", "In our tests on compounds of Rh, Ir, Pd, Pt or Au with oxygen or a halogen, the gap in r²SCAN was typically 30 to 50% narrower than HSE06's, which may itself be too wide.", "With spin–orbit coupling a gap in r²SCAN is usually too narrow, so it needn't be nearer the real one than the gap without."], "values": {"mean_charges_e": {"K": 0.89, "Pt": 0.34, "H": 0.67, "S": 2.98, "Cl": -0.63, "O": -1.39}, "mean_basin_volumes_Å3": {"K": 20.7, "Pt": 24.2, "H": 1.1, "S": 6.5, "Cl": 33.4, "O": 17.6}}, "structure": {"cell": {"a": 15.078, "b": 10.445, "c": 7.046}, "sites": [["K", "4a", 0, 0.1244, 0], ["K", "8b", 0.2211, 0.3582, 0.1835], ["Pt", "4a", 0, 0.2472, 0.5341], ["H", "4a", 0, 0.4883, 0.7551], ["S", "8b", 0.1093, 0.3505, 0.6858], ["Cl", "8b", 0.1107, 0.1188, 0.3779], ["O", "8b", 0.0789, 0.4836, 0.7488], ["O", "8b", 0.131, 0.2746, 0.8572], ["O", "8b", 0.189, 0.3703, 0.5697]], "relaxed_in": "r²SCAN", "starting_structure": "a measured one from the Crystallography Open Database"}, "ground_state": {"method": "r²SCAN", "program": "our DFT code", "energy_above_hull_meV_per_atom": 46, "magnetic_order": "none"}, "run_times": {"this_property": ["Our DFT code, r²SCAN single point with Bader charges (30 atoms, 72 k-points): 21 s on 16 vCPUs (AMD EPYC)."]}}